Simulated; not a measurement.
{"formula": "Sb3As2", "space_group": "R-3m", "property": "Mössbauer parameters", "of": {"nucleus": "121Sb"}, "method": {"name": "r²SCAN+rVV10", "program": "dft", "known_error": "In our tests its isomer shifts missed 16 measured ones by 0.5 mm/s on average, and its quadrupole couplings missed 83 measured ones of various elements, three of them Sb's, by 10% in the median."}, "notes": ["The parameters are for atoms at rest. Velocities are for the γ ray of 37.13 keV. The coupling is eQVzz, for the ground level's tabulated quadrupole moment Q of −543 mb (Stone, IAEA, INDC(NDS)-0833, 2021). A site's number counts its element's sites in the structure's order.", "The isomer shift is against InSb, from the density at the nucleus by a straight line that is fitted to the measured shifts of 16 sites. In our tests that line put InSb itself at +0.47 mm/s, and not at zero. How well it ranks similar crystals hasn't been tested.", "Spin–orbit coupling is left out, which can move the gradients at and beside Sb. In our tests it moved some heavy elements' by next to nothing, and Bi's in Bi₂Se₃ by over half."], "caution": "Some of these results are doubtful; see the notes after them.", "structure": {"cell": {"a": 4.126, "c": 25.455}, "sites": [["Sb", "3a", 0, 0, 0], ["Sb", "6c", 0, 0, 0.2027], ["As", "6c", 0, 0, 0.3976]], "relaxed_in": "r²SCAN+rVV10", "starting_structure": "a calculated one from the Alexandria database"}, "values": {"sites": {"Sb1": {"isomer_shift_mm_per_s": -2.87, "quadrupole_coupling_mm_per_s": 0.41, "Vzz_1e21_V_per_m2": -0.94, "asymmetry": 0, "Vzz_axis": "along c"}, "Sb2": {"isomer_shift_mm_per_s": -2.51, "quadrupole_coupling_mm_per_s": -0.74, "Vzz_1e21_V_per_m2": 1.69, "asymmetry": 0, "Vzz_axis": "along c"}}, "mean_isomer_shift_mm_per_s": -2.63}, "ground_state": {"method": "r²SCAN+rVV10", "program": "dft", "energy_above_hull_meV_per_atom": 78, "magnetic_order": "none"}, "notes_on_the_results": {"notes": ["At Sb1, a coarser mesh of k-points changes the quadrupole coupling by 0.09 mm/s.", "By Löwdin's projections, Sb1's valence shell holds 1.76 s and 2.94 p electrons, of which the p orbital along the axis of Vzz holds 0.99 electrons, and the two across it 0.97 each on average; Sb2's valence shell holds 1.75 s and 3.08 p electrons, of which the p orbital along the axis of Vzz holds 1.02 electrons, and the two across it 1.03 each on average. These counts move charge from anions to cations, so they compare only between sites with like neighbours, and to about 0.03 electron. In our tests an imbalance of under 0.2 electron followed the gradient poorly. In a few test crystals an s electron was worth about −19 mm/s of shift, and a p electron +1."]}, "run_times": {"this_property": ["r²SCAN+rVV10 single point with electric field gradients (5 atoms, 3,200 k-points): 8 s on 16 vCPUs (AMD EPYC).", "r²SCAN+rVV10 single point with electric field gradients (5 atoms, 1,728 k-points): 17 s on 4 vCPUs (AMD EPYC).", "r²SCAN+rVV10 single point (5 atoms, 722 k-points): 18 s on 4 vCPUs (AMD EPYC).", "Together these used 4.5 vCPU-minutes."]}}